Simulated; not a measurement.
{"series": "Loss of a proton from Fe(II) with 1 × L-tartrate, at a net charge of q", "what_changes": "the net charge q, by protons", "about": "These values are gathered from the members' own records, and the series may have further members that aren't given here. A pair of members is compared in the methods that have both. The methods disagree on it if two put it in opposite orders, each by more than any stated margin, and it's otherwise too close to tell if one is within that margin. Signs are counted likewise. A percentage is null where the mean size is within the margin. Agreement between methods doesn't show that they're right.", "quantities": [{"quantity": "pKa, with 12 outer waters", "methods_and_checks": ["Single points in def2-TZVPD and SMD water, with any CCSD(T) in a local approximation (DLPNO) and near its basis limit, on B3LYP-D4's structures and vibrations of the lowest forms that a learned potential proposed, at 25 °C. Any CCSD(T) has ωB97M-V's outer waters. All methods share their arrangements, which scatter by about 6 kJ/mol a solute, so small differences between members may be chance. Against 183 pKa values of complexes and oxoacids that were measured, or follow from measured constants, ωB97M-V's values with 12 outer waters were 1.6 powers of ten off on average (26% of their mean size), with a mean error of −0.3. The other methods' average misses were: PBE0-D3(BJ) 2.2, r²SCAN-D4 2.6, CCSD(T) 2.1 (on 81). Between like-charged cases that differ only in the ion or the ligand, the 1548 changes were off by 55% of their measured mean size, and 90% of the 1221 of a power of ten or more had the right sign. Within one oxidation state, the 563 changes were off by 80% of their measured mean size, and 85% of the 362 of a power of ten or more had the right sign. The check of ωB97M-V, whose marks were 2 powers of ten, 50% and 85%, was missed. "], "members": [{"member": "q = +1", "note": "[Fe(C₄H₅O₆)(H₂O)₄]⁺ ⇌ [Fe(C₄H₄O₆)(H₂O)₃] + H₂O + H⁺.", "ωB97M-V": 1.6, "PBE0-D3(BJ)": -0.7, "r²SCAN-D4": -0.1}, {"member": "q = 0", "note": "[Fe(C₄H₄O₆)(H₂O)₃] + 2 H₂O ⇌ [Fe(C₄H₄O₆)(OH)(H₂O)₄]⁻ + H⁺.", "ωB97M-V": 9.8, "PBE0-D3(BJ)": 10.2, "r²SCAN-D4": 7.4}], "agreement": {"margin": 0.5, "all methods": {"on_each_member's_sign": {"agree": 1, "disagree": 1}, "on_each_pair's_order": {"agree": 1, "disagree": 0}}, "PBE0-D3(BJ) against ωB97M-V": {"on_each_member's_sign": {"agree": 1, "disagree": 1}, "on_each_pair's_order": {"agree": 1, "disagree": 0}, "mean_difference": -0.95, "mean_absolute_difference_as_percent_of_the_mean_size": 23.7, "mean_absolute_difference_in_changes_between_members_as_percent_of_their_mean_size": 32.9}, "r²SCAN-D4 against ωB97M-V": {"on_each_member's_sign": {"agree": 1, "disagree": 0, "too_close_to_tell": 1}, "on_each_pair's_order": {"agree": 1, "disagree": 0}, "mean_difference": -2.05, "mean_absolute_difference_as_percent_of_the_mean_size": 36.0, "mean_absolute_difference_in_changes_between_members_as_percent_of_their_mean_size": 8.5}}}, {"quantity": "pKa, with no outer waters", "methods_and_checks": ["Single points in def2-TZVPD and SMD water, with any CCSD(T) in a local approximation (DLPNO) and near its basis limit, on B3LYP-D4's structures and vibrations of the lowest forms that a learned potential proposed, at 25 °C. Each species' form was chosen by ωB97M-V, allowing for outer waters, and so needn't be its lowest without them, or in another method. Against 184 pKa values of complexes and oxoacids that were measured, or follow from measured constants, ωB97M-V's values with no outer waters were 3.7 powers of ten off on average (61% of their mean size), with a mean error of −1.6. The other methods' average misses were: PBE0-D3(BJ) 3.7, r²SCAN-D4 3.6, LC-ωPBE-D3(BJ) 3.8, CCSD(T) 4.3 (on 98). Between like-charged cases that differ only in the ion or the ligand, the 1583 changes were off by 91% of their measured mean size, and 87% of the 1256 of a power of ten or more had the right sign. Within one oxidation state, the 564 changes were off by 118% of their measured mean size, and 85% of the 363 of a power of ten or more had the right sign. The check of ωB97M-V, whose marks were 2 powers of ten, 50% and 85%, was missed. "], "members": [{"member": "q = +1", "note": "[Fe(C₄H₅O₆)(H₂O)₄]⁺ ⇌ [Fe(C₄H₄O₆)(H₂O)₃] + H₂O + H⁺.", "ωB97M-V": -0.9, "PBE0-D3(BJ)": 1.5, "r²SCAN-D4": 0.2, "LC-ωPBE-D3(BJ)": 1.2}, {"member": "q = 0", "note": "[Fe(C₄H₄O₆)(H₂O)₃] + H₂O ⇌ [Fe(C₄H₄O₆)(OH)(H₂O)₃]⁻ + H⁺.", "ωB97M-V": 11.2, "PBE0-D3(BJ)": 12.4, "r²SCAN-D4": 10.4, "LC-ωPBE-D3(BJ)": 14.3}], "agreement": {"margin": 0.5, "all methods": {"on_each_member's_sign": {"agree": 1, "disagree": 1}, "on_each_pair's_order": {"agree": 1, "disagree": 0}}, "PBE0-D3(BJ) against ωB97M-V": {"on_each_member's_sign": {"agree": 1, "disagree": 1}, "on_each_pair's_order": {"agree": 1, "disagree": 0}, "mean_difference": 1.8, "mean_absolute_difference_as_percent_of_the_mean_size": 29.8, "mean_absolute_difference_in_changes_between_members_as_percent_of_their_mean_size": 9.9}, "r²SCAN-D4 against ωB97M-V": {"on_each_member's_sign": {"agree": 1, "disagree": 0, "too_close_to_tell": 1}, "on_each_pair's_order": {"agree": 1, "disagree": 0}, "mean_difference": 0.15, "mean_absolute_difference_as_percent_of_the_mean_size": 15.7, "mean_absolute_difference_in_changes_between_members_as_percent_of_their_mean_size": 15.7}, "LC-ωPBE-D3(BJ) against ωB97M-V": {"on_each_member's_sign": {"agree": 1, "disagree": 1}, "on_each_pair's_order": {"agree": 1, "disagree": 0}, "mean_difference": 2.6, "mean_absolute_difference_as_percent_of_the_mean_size": 43.0, "mean_absolute_difference_in_changes_between_members_as_percent_of_their_mean_size": 8.3}}}]}